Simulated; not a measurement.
{"formula": "MgZrN2", "space_group": "I4_1/amd", "property": "point defect", "of": {"defect": "interstitial Mg"}, "method": {"name": "HSE06 supercell at one k-point, with the atoms held where r²SCAN left them after a search in PBEsol, and corrected for its size", "program": "VASP 6.6.1, with our DFT code for the band gap and the permittivities, and pydefect 0.10.1 for the correction", "known_error": "This sort of defect wasn't checked systematically, but donors' levels deeper than 0.1 eV were 0.3 eV from measured ones on average, and anion vacancies' 0.5 eV."}, "notes": ["Charges from +2 to 0 were calculated, in a supercell of 80 atoms whose images lie 10.0 Å apart. There, at one mean-value k-point, away from Γ, VASP relaxed four defect structures with PBEsol, and then, with r²SCAN, the best at each charge that the defect held. A relaxation stops, often at its first step in the second functional, once it is predicted to gain under 4 meV more in the first or 8 meV in the second, and that gain is counted. One that runs out of steps may have up to 50 meV left. The size correction (after Kumagai and Oba) uses a static permittivity of 42 to 56 by axis.", "Only its likeliest places were calculated, so a lower one may have been missed. Only the nearest neighbours are listed, so longer bonds may be left out.", "A shallow level's depth isn't the hybrid's own, since the model takes its mass and permittivity from the study in r²SCAN."], "caution": "Some of these results are doubtful; see the notes after them.", "structure": {"origin_choice": 2, "cell": {"a": 4.457, "c": 9.209}, "sites": [["Mg", "4a", 0, 0.75, 0.125], ["Zr", "4b", 0, 0.25, 0.375], ["N", "8e", 0, 0.25, 0.1347]], "relaxed_in": "r²SCAN", "starting_structure": "a calculated one from the Materials Project"}, "values": {"host_band_gap_eV": 1.6, "stable_charges": [2, 1, 0], "further_charges_may_be_stable": true, "transition_levels": [{"charges": "+2/+1", "above_valence_band_eV": 1.6, "below_conduction_band_eV": 0.0, "kind": "shallow donor"}, {"charges": "+1/0", "above_valence_band_eV": 1.6, "below_conduction_band_eV": 0.0, "kind": "shallow donor"}]}, "ground_state": {"method": "r²SCAN", "program": "our DFT code", "energy_above_hull_meV_per_atom": 0, "magnetic_order": "none"}, "notes_on_the_results": {"notes": ["VASP then ran HSE06 on two of the defect's structures and on the perfect cell, with the atoms held. Those are the states that were stable in r²SCAN or might become so, and the hybrid hasn't tested any other charge. The valence-band top is the perfect cell's highest level, moved by r²SCAN's step from its k-point to the true top, and the gap of 1.6 eV is HSE06's by our DFT code.", "As the Fermi level rises through the gap, the defect's charge goes from +2 to +1, then 0. (+2/+1) is shallow: no deeper state of its electron was found, and a hydrogen-like model with a calculated band mass of 0.29 free-electron masses binds it by under 0.01 eV. (+1/0) is shallow: no deeper state of its electron was found, and a hydrogen-like model with a calculated band mass of 0.29 free-electron masses binds it by under 0.01 eV. No negative state was found to be stable in the gap.", "Counting from the valence-band top, the study from r²SCAN's energies, in the same gap, has (+2/+1) shallow, under 0.01 eV from the conduction-band bottom by a hydrogen-like model; (+1/0) shallow, under 0.01 eV from the conduction-band bottom by a hydrogen-like model.", "At a charge of +2, it has 4 N at 1.91 to 2.08 Å and 2 Mg at 2.28 Å.", "In HSE06 some of the charge is in a band at a charge of +1, so that state is left out.", "No run was made at a negative charge, since the search stops where PBEsol shows no level of the defect's own for more electrons, so such a state isn't ruled out.", "These further numbers aren't settled. A state at a charge of +1 isn't counted, since some of the charge is in a band. If it is counted, then by HSE06's own states, at +2 and +1, (+2/+1) lies 0.52 eV inside the conduction band. The energy of so spread an electron depends on the cell. At its one k-point, the perfect crystal's lowest empty level lies 0.80 eV above the conduction-band bottom, and the electron gains up to 0.14 eV by exchange with itself.", "The remaining notes are on the crystal's structure and ground state.", "At its size, the gap in r²SCAN is typically 20 to 40% too narrow, by our tests, and can be under half the real one."]}, "run_times": {"this_property": ["Our DFT code, r²SCAN single point (8 atoms, 5×5×5 k-mesh): 2 s on 4 vCPUs (AMD EPYC 9R45).", "Our DFT code, HSE06 single point (8 atoms, 147 k-points): 9.7 min on 16 vCPUs (Intel Xeon).", "Our DFT code, r²SCAN single point with band energies (8 atoms, 245 k-points, bands at 4 k-points): 4 s on 4 vCPUs (Intel Xeon 6975P-C).", "Our DFT code, r²SCAN DFPT Γ-point phonons, permittivity and Born charges with their ground state (8 atoms, 245 k-points, 980-point k-mesh for the density and further k-points of its own for the field's response): 32 s on 16 vCPUs (Intel Xeon).", "pydefect, finite-size charge corrections, 6 runs: 2 to 3 s each on 4 vCPUs, summing to 15 s.", "Its runs, timed or not, include those on the perfect crystal, and the semilocal search for the defect's structures."]}}